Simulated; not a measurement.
{"formula": "Sc2RuSi2", "space_group": "P4/mbm", "property": "Mössbauer parameters", "of": {"nucleus": "99Ru"}, "method": {"name": "r²SCAN", "program": "dft", "known_error": "In our tests its isomer shifts missed 11 measured ones by 0.06 mm/s on average, of a range of 1.9."}, "notes": ["The parameters are for atoms at rest. Velocities are for the γ ray of 89.4 keV. The coupling is eQVzz, for the excited level's tabulated quadrupole moment Q of +231 mb (Stone, IAEA, INDC(NDS)-0833, 2021).", "The isomer shift is against Ru metal, from the density at the nucleus by a straight line that is fitted to the measured shifts of 11 sites. Four of those are complex ions, which we calculated in salts of our own choice. We haven't compared this nucleus's calculated couplings with measured ones."], "caution": "The crystal's structure or ground state is in some doubt; see the notes after the results.", "structure": {"cell": {"a": 6.411, "c": 4.012}, "sites": [["Sc", "4g", 0.1734, 0.6734, 0], ["Ru", "2b", 0, 0, 0.5], ["Si", "4h", 0.3676, 0.8676, 0.5]], "relaxed_in": "r²SCAN", "starting_structure": "a calculated one from the Alexandria database"}, "values": {"sites": {"Ru": {"isomer_shift_mm_per_s": -0.29, "quadrupole_coupling_mm_per_s": 0.63, "Vzz_1e21_V_per_m2": 8.11, "asymmetry": 0, "Vzz_axis": "along c"}}}, "ground_state": {"method": "r²SCAN", "program": "dft", "energy_above_hull_meV_per_atom": 31, "magnetic_order": "none"}, "notes_on_the_results": {"notes": ["By Löwdin's projections, Ru's d orbitals hold 7.51 electrons, and dxy + dx²−y² − (dxz + dyz)/2 − dz² is −0.25, with z along the axis of Vzz. These counts move charge from anions to cations, so they compare only between sites with like neighbours, and to about 0.03 electron. A positive imbalance makes Vzz more positive, but uneven p orbitals, which aren't counted, often outweigh it.", "The remaining notes are on the crystal's structure and ground state.", "Another structure of this formula, one from the Materials Project in space group C2/m, lies 29 meV per atom below the crystal."]}, "run_times": {"this_property": ["r²SCAN single point with electric field gradients (10 atoms, 2,268 k-points): 13 s on 16 vCPUs (AMD EPYC).", "r²SCAN single point with electric field gradients (10 atoms, 1,078 k-points): 17 s on 4 vCPUs (AMD EPYC).", "r²SCAN single point (10 atoms, 512 k-points): 14 s on 4 vCPUs (AMD EPYC).", "Together these used 5.5 vCPU-minutes."]}}